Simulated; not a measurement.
{"formula": "CaAlGe2", "space_group": "P-3m1", "property": "plasma frequency and Fermi velocity", "method": {"name": "r²SCAN", "program": "The DFT code and BoltzTraP2 26.3.1", "known_error": "In our tests on 28 metals, its plasma frequencies missed the measured ones by 13% in the median and were mostly too high, most of all in the magnets Fe and FeSn, at 1.7 and 2.6 times the measured."}, "notes": ["BoltzTraP2 interpolated the bands from 362 irreducible k-points. The sums over the Fermi surface are at 300 K, without spin–orbit coupling. The plasma frequency is Drude's, unscreened. All electrons are taken to have one mean free path λ, which isn't calculated. Correlations that make electrons heavier are left out."], "caution": "Some of these results are doubtful; see the notes after them.", "values": {"plasma_frequency_eV": 1.49, "rms_fermi_velocity_1e5_m_per_s": 5.03, "resistivity_times_mean_free_path_1e-16_ohm_m2": 117, "lowest_plasma_frequency_eV": 1.22, "highest_plasma_frequency_eV": 1.61, "resistivity_times_mean_free_path_along_best_axis_1e-16_ohm_m2": 99.5, "resistivity_times_mean_free_path_along_worst_axis_1e-16_ohm_m2": 180}, "structure": {"cell": {"a": 4.122, "c": 11.983}, "sites": [["Ca", "2c", 0, 0, 0.2012], ["Al", "2d", "1/3", "2/3", 0.424], ["Ge", "2d", "1/3", "2/3", 0.0423], ["Ge", "2d", "1/3", "2/3", 0.643]], "relaxed_in": "r²SCAN", "starting_structure": "a calculated one, made by putting other elements into a structure from the Materials Project or the Crystallography Open Database and relaxing it with the learned potential PET-OMat"}, "ground_state": {"method": "r²SCAN", "program": "dft", "energy_above_hull_meV_per_atom": 14, "magnetic_order": "none"}, "notes_on_the_results": {"notes": ["The plasma frequency is 1.61 eV in the ab plane and 1.22 along c, with a root mean square of 1.49. On their own k-mesh, these sums have 0.074 states per eV and atom at the Fermi level.", "The resistivity times λ is 99.5 × 10⁻¹⁶ Ω m² in the ab plane and 180 along c, with a harmonic mean of 117.", "In this method it has few carriers, whose number rests on a slight overlap of the bands, so these figures are only rough."]}, "run_times": {"this_property": ["r²SCAN single point with band energies (8 atoms, 400 k-points, bands at 58 k-points): 15 s on 4 vCPUs (AMD EPYC).", "r²SCAN single point with band energies, 4 runs (8 atoms, 400 k-points): from 6 s (bands at 152 k-points) to 12 s (bands at 320 k-points) on 16 vCPUs (AMD EPYC), summing to 38 s.", "BoltzTraP2, band interpolation and Boltzmann transport, 3 runs (8 atoms, 5 bands): from 4 s (58 irreducible k-points) to 5 s (362 irreducible k-points) on 4 vCPUs (AMD EPYC), summing to 14 s.", "Together these used 12 vCPU-minutes."]}}